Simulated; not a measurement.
{"material": "amorphous B₁O₁.₀₉N₀.₂₇ on 4H-SiC", "family": "amorphous insulators on GaN and silicon carbide", "design": {"channel": "4H-SiC", "host": "B", "guest": null, "share": 0.1, "nitrogen": 0.2}, "what": "band alignment of amorphous B₁O₁.₀₉N₀.₂₇ on 4H-SiC(0001)", "method": "The line-up is the mean of 10 stacks in r²SCAN, and the insulator's edges are the median of 6 vibrating cells in dielectric-dependent PBE0. All were quenched with the learned potential PET-MAD. The channel's edges are HSE06's, with spin–orbit coupling. The code is our DFT code, but for the channel's lattice and spin–orbit shift and the permittivity, which are VASP's. The interfaces are abrupt, with no interlayer. A stack has a gap if r²SCAN gives it over 0.3 eV at its one k-point. The others are averaged in, and the barriers are unsound if they are the majority. The optical permittivity is from r²SCAN in VASP.", "check_against_measurements": {"summary": "Barriers for holes were compared with 18 photoemission values from three groups, mostly of simple oxides on GaN. A change of insulator within one group's values was 0.63 eV off, against 1.03 eV for predicting no change, but among the metal oxides alone it was hardly better than predicting no change. Barriers for electrons failed the same check (1.6 eV off, no better than no change), and oxynitrides, the interface's own dipole and the other properties are unchecked.", "properties": {"barrier for holes": {"bar": "missed, with an error in a change of 0.63 eV, where 0.5 was allowed and predicting no change gives 1.03", "least_change_taken_as_resolved": "0.65 eV"}}, "failed": {"barrier for electrons": "an error in a change of 1.63 eV, against a bar of 0.50 and 1.60 for predicting no change"}}, "known_limit": "Against 12 measured cases on GaN and SiC, ten of this method's conduction edges were within about 0.8 eV, as often high as low. MgO's was about 3 eV too low, and that of an oxide of Al and Ti 1.5 eV too high. So a change in the barrier for electrons between insulators was no better than predicting none.", "caveats": ["By our own rule, a cell is partly crystallised if its cations' strongest Bragg peak is over half a perfect crystal's. Glassy ones have 0.15 to 0.4 of it, and some lie between.", "The hybrid's gaps of these glasses can miss those of real films by about 2 eV either way. Silica's is 9.9 eV against a measured 8.9 (Afanas'ev and Stesmans, 2000), and MgO's barriers on GaN are 2.3 eV for holes and 0.1 for electrons, against a measured 1.2 and 2.8 (Supardan and colleagues, 2019)."], "percent_of_stacks_with_a_gap": 90.0, "channel_gap_ev": 3.137, "values": {"electron_barrier_ev": 2.965, "hole_barrier_ev": 2.266, "insulator_gap_ev": 8.368, "density_g_cm3": 1.68, "optical_permittivity": 2.234}, "standard_errors_of_sampling": {"electron_barrier_ev": 0.237, "hole_barrier_ev": 0.214, "insulator_gap_ev": 0.214, "density_g_cm3": 0.041, "optical_permittivity": 0.045}, "partly_crystallised_but_counted_with_the_rest": {"stacks": "0 of 10", "cells_of_the_glass": "0 of 6"}, "definitions": "The barrier for holes is the channel's valence edge less the insulator's, and that for electrons is the insulator's conduction edge less the channel's. By our own rule, the glass's valence edge passes over one filled level for every 20 anions, which in oxides usually puts it 0.2 to 0.7 eV under the highest, and with nitrogen can put it further. Its conduction edge passes over up to as many empty levels that are spread over fewer than ten atoms.", "run_times": ["r²SCAN and HSE06 on the channel's crystal in our DFT code (8 atoms): 8 s on 16 vCPUs (Intel Xeon).", "melt, quench and vibrations of the glass with PET-MAD, 6 runs (137 atoms): 1,628 to 3,449 s each on 4 vCPUs (AMD EPYC, Intel Xeon).", "r²SCAN relaxation of the glass in our DFT code, 6 runs (137 atoms): 357 to 791 s each on 16 vCPUs (AMD EPYC, Intel Xeon).", "levels of the glass in our DFT code, once with HSE06 and twice with dielectric-dependent PBE0, 6 runs (137 atoms): 206 to 301 s each on 16 vCPUs (AMD EPYC).", "melt and quench of the insulator on the channel with PET-MAD, 10 runs (309 atoms): 656 to 1,966 s each on 16 vCPUs (AMD EPYC, Intel Xeon).", "r²SCAN relaxation of the stack in our DFT code, 10 runs (405 atoms): 210 to 506 s each on 16 vCPUs (Intel Xeon)."]}